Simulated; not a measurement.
{"formula": "UWB4", "space_group": "Pbam", "property": "altermagnetism and spin splitting", "method": {"name": "r²SCAN", "program": "dft", "known_error": "Its classing of a given order agreed with a second analysis for all 137 antiferromagnets in our tests, so it is as sure as the calculated order and structure."}, "notes": ["The values leave out spin–orbit coupling.", "The remaining notes are on the crystal's structure and ground state.", "A partly filled 5f shell has several states in r²SCAN, and a calculation can end in one that is up to 0.1 eV per atom above the lowest, with another gap and another ranking of the magnetic orders. In our tests, r²SCAN's volumes for metals with moments on uranium ran from 4% too small to 7% too large.", "The moments on uranium are the spins alone, without the orbital moment, which opposes the spin and is usually as large or larger. The real moments on uranium, and their order, may be quite different, and in many such metals they vanish.", "DFT can miss strong correlation in the 5f bands of uranium, so the real states at the Fermi level may be quite different.", "r²SCAN can give a metal moments that are too large, or that the real one lacks, and can choose the wrong order."], "structure": {"cell": {"a": 5.976, "b": 11.595, "c": 3.664}, "sites": [["U", "4g", 0.1277, 0.1501, 0], ["W", "4g", 0.1341, 0.4104, 0], ["B", "4h", 0.0258, 0.6928, 0.5], ["B", "4h", 0.1159, 0.5472, 0.5], ["B", "4h", 0.1331, 0.967, 0.5], ["B", "4h", 0.2119, 0.8118, 0.5]], "relaxed_in": "r²SCAN", "starting_structure": "a calculated one from the Materials Project"}, "values": {"is_altermagnet": false, "largest_spin_moment_within_a_sphere_μB": 1.56, "best_other_order_less_best_altermagnet_meV_per_magnetic_atom": -38}, "ground_state": {"method": "r²SCAN", "program": "dft", "energy_above_hull_meV_per_atom": 0, "magnetic_order": "antiferromagnetic"}, "notes_on_the_results": {"notes": ["In the calculated order, spins are opposed in all of the U–U pairs at 3.66 Å and in all at 3.78 Å. The real crystal's pattern can be another.", "It isn't an altermagnet, since a translation takes one spin's atoms to the other's, which makes the two spins' bands the same at every k-point. Of the orders that were searched, the best altermagnet lies 38 meV per U higher. That compares the best order of each sort on the structure and k-points of the search's rougher runs, and so leaves out what each gains by relaxing."]}}